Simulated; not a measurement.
{"formula": "Ag14GaSn", "space_group": "Amm2", "property": "Bader charges", "method": {"name": "r²SCAN, with Bader's analysis of the density", "program": "our DFT code", "known_error": "In our tests on over 100 crystals, our DFT code's and VASP's mean charges of an element differed by 0.01 e in the median, and by about 0.3 e at most, in perchlorates, where our DFT code's match a calculation with all the electrons."}, "notes": ["Sites are numbered by element in the order of the structure's list, and are given only where an element's atoms differ by 0.05 e or more.", "A Bader charge is not an oxidation state: in a salt it's usually smaller, and in an alloy it also counts how the atoms share the space.", "Our own script averages the atoms' charges, and gives any maximum of the density on a bond between two like atoms of a non-metal or metalloid to those atoms.", "Electrons between the atoms, as in an electride, count as an atom's unless the density has a maximum there.", "The values leave out spin–orbit coupling.", "The remaining notes are on the crystal's structure and ground state.", "r²SCAN puts grey tin, the reference for Sn, about 0.1 eV per atom too far below white tin, the metal (against the real difference in Mehl et al., arXiv:2010.07168). So a metal's formation energy can be about 0.1 eV too high for each Sn atom, as our fit to measured intermetallics also finds, with a wide scatter. That changes its energy above the hull only where elemental Sn is a competing phase."], "values": {"mean_charges_e": {"Ag": -0.03, "Ga": 0.17, "Sn": 0.27}, "charges_of_unlike_sites_e": {"Ag1": 0.0, "Ag2": 0.0, "Ag3": -0.03, "Ag4": -0.02, "Ag5": 0.0, "Ag6": -0.08, "Ag7": -0.04}, "mean_basin_volumes_Å3": {"Ag": 17.6, "Ga": 16.4, "Sn": 19.9}}, "structure": {"cell": {"a": 9.506, "b": 5.876, "c": 10.105}, "sites": [["Ag", "2a", 0, 0, 0], ["Ag", "2a", 0, 0, 0.5005], ["Ag", "4c", 0.2452, 0, 0.1667], ["Ag", "4c", 0.2507, 0, 0.6685], ["Ag", "4d", 0, 0.2488, 0.7497], ["Ag", "4e", 0.5, 0.2482, 0.0816], ["Ag", "8f", 0.2468, 0.247, 0.9183], ["Ga", "2b", 0.5, 0, 0.8304], ["Sn", "2b", 0.5, 0, 0.3326]], "relaxed_in": "r²SCAN", "starting_structure": "a calculated one from the Alexandria database"}, "ground_state": {"method": "r²SCAN", "program": "our DFT code", "energy_above_hull_meV_per_atom": 25, "magnetic_order": "none"}, "run_times": {"this_property": ["Our DFT code, r²SCAN single point with Bader charges (16 atoms, 864 k-points): 83 s on 16 vCPUs (Intel Xeon)."]}}